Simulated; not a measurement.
{"formula": "In2GeSe", "space_group": "I-42d", "property": "Seebeck coefficient against doping and temperature", "of": {"carriers": "electrons"}, "method": {"name": "Boltzmann equation at a constant relaxation time, on r²SCAN's bands with spin–orbit coupling and without rVV10", "program": "The DFT code and BoltzTraP2 26.3.1", "known_error": "In our tests on 18 doped crystals with gaps under 1 eV in r²SCAN, it missed 76 measured coefficients by 24 μV/K in the median, and nine in ten by under 100."}, "notes": ["BoltzTraP2 interpolated the bands from 178 k-points that symmetry leaves distinct, and misses further points near the edges by about 2 meV.", "The undoped values hang on the gap, and the coefficient above all on the assumption that electrons and holes have the same relaxation time. At 300 K they hold only for a perfect crystal, since a real one's defects can outnumber so few carriers.", "Each mass is that of one parabolic band with as many electrons and the same conductivity or Seebeck coefficient. Those are of the electrons alone, and count the undoped crystal's own among them.", "The values without an axis are for grains of all orientations side by side.", "While one sign of carrier conducts, the coefficient depends on how the relaxation time changes with energy, and not on its length. The second set of values has scattering in proportion to the density of states, which in doped crystals missed measurements by more, nearly always falling short, and sometimes had the wrong sign.", "Doping only moves the Fermi level in the static crystal's bands, which is crude at 10²¹ per cm³. Phonon drag and polarons are left out, and whether the crystal can be so doped or so heated isn't calculated."], "caution": "Some of these results are doubtful; see the notes after them.", "structure": {"cell": {"a": 6.122, "c": 12.458}, "sites": [["In", "8d", 0.2283, 0.25, 0.125], ["Ge", "4a", 0, 0, 0], ["Se", "4b", 0, 0, 0.5]], "relaxed_in": "r²SCAN+rVV10", "starting_structure": "a calculated one from the Alexandria database"}, "values": {"net_doping_per_cm3": [1e+18, 1e+19, 1e+20, 1e+21], "seebeck_coefficient_microvolt_per_K": {"300 K": [-81, -34, null, null], "600 K": [-116, -67, null, null], "900 K": [-94, -94, null, null]}, "seebeck_coefficient_with_scattering_by_density_of_states_microvolt_per_K": {"300 K": [-19, 0, null, null], "600 K": [-48, -3, null, null], "900 K": [-40, -12, null, null]}, "seebeck_coefficient_by_axis_microvolt_per_K": {"a": {"300 K": [-81, -34, null, null], "600 K": [-116, -67, null, null], "900 K": [-94, -94, null, null]}, "c": {"300 K": [-82, -34, null, null], "600 K": [-117, -67, null, null], "900 K": [-92, -94, null, null]}}, "conductivity_over_relaxation_time_1e18_per_ohm_m_s": {"300 K": [0.7, 3.6, null, null], "600 K": [0.86, 3.5, null, null], "900 K": [1.8, 3.4, null, null]}, "conductivity_over_relaxation_time_by_axis_1e18_per_ohm_m_s": {"a": {"300 K": [0.7, 3.6, null, null], "600 K": [0.87, 3.5, null, null], "900 K": [1.8, 3.4, null, null]}, "c": {"300 K": [0.69, 3.6, null, null], "600 K": [0.85, 3.4, null, null], "900 K": [1.8, 3.4, null, null]}}, "undoped_seebeck_coefficient_microvolt_per_K": {"300 K": -200, "600 K": -110, "900 K": -88}, "undoped_seebeck_coefficient_with_scattering_by_density_of_states_microvolt_per_K": {"300 K": -174, "600 K": -68, "900 K": -44}, "undoped_seebeck_coefficient_by_axis_microvolt_per_K": {"a": {"300 K": -200, "600 K": -110, "900 K": -89}, "c": {"300 K": -199, "600 K": -110, "900 K": -86}}, "undoped_conductivity_over_relaxation_time_1e18_per_ohm_m_s": {"300 K": 0.07, "600 K": 0.64, "900 K": 1.6}, "undoped_conductivity_over_relaxation_time_by_axis_1e18_per_ohm_m_s": {"a": {"300 K": 0.07, "600 K": 0.64, "900 K": 1.7}, "c": {"300 K": 0.069, "600 K": 0.63, "900 K": 1.6}}, "undoped_carriers_of_each_sign_per_cm3": {"300 K": 6.5e+16, "600 K": 9.9e+17, "900 K": 3.7e+18}, "fermi_level_above_the_conduction_band_bottom_eV": {"300 K": [0.12, 0.36, null, null], "600 K": [0.13, 0.35, null, null], "900 K": [0.19, 0.33, null, null]}, "conductivity_mass_in_electron_masses": {"300 K": [0.04, 0.078, null, null], "600 K": [0.05, 0.081, null, null], "900 K": [0.07, 0.088, null, null]}, "seebeck_mass_in_electron_masses": {"300 K": [0.028, 0.052, null, null], "600 K": [0.035, 0.054, null, null], "900 K": [0.046, 0.057, null, null]}, "highest_power_factor_over_relaxation_time_1e10_W_per_m_K2_s": {"300 K": 0.48, "600 K": 1.6, "900 K": 3.3}, "doping_at_that_power_factor_per_cm3": {"300 K": 3e+17, "600 K": 7e+18, "900 K": 3e+19}, "seebeck_coefficient_at_that_power_factor_microvolt_per_K": {"300 K": -126, "600 K": -76, "900 K": -71}, "with_a_coefficient_of_at_least_100_microvolt_per_K": {"highest_power_factor_over_relaxation_time_1e10_W_per_m_K2_s": {"600 K": 1.5, "900 K": 2.7}, "doping_at_that_power_factor_per_cm3": {"600 K": 3e+18, "900 K": 7e+18}, "seebeck_coefficient_at_that_power_factor_microvolt_per_K": {"600 K": -101, "900 K": -100}}, "gap_of_these_bands_eV": 0.16}, "ground_state": {"method": "r²SCAN+rVV10", "program": "dft", "energy_above_hull_meV_per_atom": 15, "magnetic_order": "none"}, "notes_on_the_results": {"notes": ["The undoped crystal's own electrons and holes change the coefficient by 10 μV/K or more up to 10¹⁸ per cm³ at 600 K and up to 10¹⁸ at 900 K, and the second set's often at heavier doping and lower temperature too. Those values hang on the gap, and on giving electrons and holes the same relaxation time. r²SCAN usually makes a gap too narrow. HSE06 gives these bands a gap of 0.43 eV.", "The bands have a gap of 0.16 eV, against a gap of 0.24 eV without spin–orbit coupling.", "Within 0.3 eV of their bottom, the conduction bands have minima at Γ (one valley).", "A null Seebeck coefficient at one doping is where the Fermi level would lie over 0.5 eV beyond the gap, which wasn't calculated.", "The highest power factor is sought among the dopings of 10¹⁷ to 10²¹ per cm³ that give the coefficient the carriers' own sign, and leave the Fermi level within 0.5 eV of the gap. At 900 K it is still rising at one of those limits. At 600 and 900 K its coefficient is under 100 μV/K in size, so the carriers' own conduction of heat would leave a poor thermoelectric.", "The remaining notes are on the crystal's structure and ground state.", "In r²SCAN+rVV10, a gap as narrow as this crystal's is often half the real one, or less."]}, "run_times": {"this_property": ["r²SCAN single point, 2 runs (8 atoms): 6 s (36 k-points) and 12 s (200 k-points) on 4 vCPUs (AMD EPYC).", "r²SCAN single point with band energies, 3 runs (8 atoms, 5×5×5 k-mesh): from 10 s (bands at 4 k-points) to 19 s (bands at 70 k-points) on 4 vCPUs (AMD EPYC), summing to 40 s.", "r²SCAN+SOC single point with band energies, 3 runs (8 atoms, 75 k-points): from 49 s (bands at 27 k-points) to 1.9 min (bands at 92 k-points) on 4 vCPUs (Intel Xeon), summing to 3.8 min.", "r²SCAN+SOC single point with band energies (8 atoms, 75 k-points, bands at 79 k-points): 4 s on one H100 GPU.", "BoltzTraP2, band interpolation and Boltzmann transport (8 atoms, 10 bands, 178 irreducible k-points): 8 s on 4 vCPUs (Intel Xeon).", "BoltzTraP2, band interpolation and search for valleys (8 atoms, 10 bands, 178 irreducible k-points): 9 s on 4 vCPUs (Intel Xeon).", "Together these used 20 vCPU-minutes and 4 s of an H100."]}}